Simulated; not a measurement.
{"formula": "AlBr3", "space_group": "C2/m", "property": "relaxed structure and formation energy", "method": {"name": "r²SCAN+rVV10", "program": "dft", "known_error": "On layered crystals in our tests, it missed measured formation enthalpies by 0.08 eV per atom and volumes by 1.9% on average. Its competing phases and elements may have used any of our builds. Put on one zero, their energies agreed within 0.13 meV per atom in nine of ten, but about one magnetic run in fifty ended in another state."}, "notes": ["A learned potential took the relaxation's first steps, and DFT finished it. No distortion of lower symmetry was looked for, except any that an order of spins or orbitals brings, so the crystal may be unstable against one.", "The hull is built from a list of measured and predicted phases of these elements, in the same method. Most of those were relaxed by a learned potential and then loosely by DFT, which in a few left the potential's cell as it was.", "A label such as Br1 counts that element's sites, in the structure's order.", "The formation energy is relative to fcc Al and solid Br₂.", "The gap of a halide in r²SCAN+rVV10 is typically 25 to 35% too narrow, by our tests."], "values": {"formation_energy_eV_per_atom": -1.246, "energy_above_hull_meV_per_atom": 0, "cohesive_energy_eV_per_atom": 3.29, "band_gap_eV": 4.13, "gap_is_direct": false, "least_direct_gap_eV": 4.25, "density_g_per_cm3": 4.12, "volume_Å3_per_atom": 26.88, "magnetic_order": "none", "dimensions_of_bonding": 2, "is_polar": false, "nearest_neighbours_Å": {"Al–Br": 2.5}, "neighbours": {"Al": "6 Br at 2.50 Å [AlBr₆ octahedron, angles 86 to 94°]", "Br1": "2 Al at 2.50 Å (94° apart)", "Br2": "2 Al at 2.50 Å (94° apart)"}, "shortest_distances_of_other_pairs_Å": {"Al–Al": 3.65}, "lowest_mixture_of_other_formulas": [{"formula": "AlBr4", "space_group": "P-1", "share_of_atoms": 0.938, "formation_energy_eV_per_atom": -0.952, "structure_is_from": "OQMD"}, {"formula": "Al", "share_of_atoms": 0.062}], "energy_above_that_mixture_meV_per_atom": -353}, "measured": ["Measured on AlBr3 (P21/c): cohesive energy 262 kcal/mol (298 K).", "Measured on AlBr3 (P21/c): cohesive energy 2.95 eV per atom (heats of formation).", "Measured on AlBr3 (P21/c): density 3.2 g/cm³ (given as relative density).", "Measured on AlBr3 (monoclinic, P21/c): density 3.205 g/cm³.", "Measured on AlBr3 (monoclinic, P21/c): formation enthalpy -514 kJ/mol, or -1.33 eV/atom (298.15 K).", "Measured on AlBr3 (P21/c): formation enthalpy -494.8 kJ/mol, or -1.282 eV/atom (298.15 K, solution reaction calorimetry).", "Measured on AlBr3 (monoclinic, P21/c): formation enthalpy -511.3 kJ/mol (298 K).", "Measured on AlBr3 (P21/c): volume 34.16 Å³/atom (293 K, diffraction).", "Measured on AlBr3 (P21/c): volume 33.86 Å³/atom (diffraction)."], "structure": {"cell": {"a": 6.33, "b": 10.959, "c": 6.531, "beta": 108.32}, "sites": [["Al", "4g", 0, 0.1666, 0], ["Br", "4i", 0.2203, 0, 0.2332], ["Br", "8j", 0.2517, 0.3232, 0.2309]], "relaxed_in": "r²SCAN+rVV10", "before_relaxation": {"source": "a calculated one from the Alexandria database", "space_group": "C2/m", "cell": {"a": 6.447, "b": 11.163, "c": 7.32, "beta": 106.5}, "sites": [["Al", "4g", 0, 0.1667, 0], ["Br", "4i", 0.2062, 0, 0.2072], ["Br", "8j", 0.2468, 0.3199, 0.207]]}}, "notes_on_the_results": {"notes": ["Through its 6 Br, Al shares edges with 3 Al.", "The strongest bonds, judged by their lengths, form layers, and the shortest contact between those is Br–Br at 3.87 Å.", "Another structure of this formula, a measured one (COD 1557154) in space group P2_1/c, lies 26 meV per atom above the crystal.", "The relaxed crystal is itself among the listed phases, one built by analogy with a form of InBr₃.", "No moments survive from a start with parallel spins.", "The band gap is indirect, from the zone-boundary point k = (0, 1, 0) to the zone-boundary point k = (0.5, 0.5, −0.5). The least direct gap lies at the zone-boundary point k = (0, 1, 0). Here k is in the reciprocal axes of the conventional cell."]}, "run_times": {"relaxation_and_ground_state": ["The learned potential PET-MAD, first guess at the structure, which DFT may not use (8 atoms): 20 s on 4 vCPUs (AMD EPYC).", "r²SCAN+rVV10 single point (8 atoms, 36 k-points, spin-polarised): 10 s on 4 vCPUs (Intel Xeon).", "r²SCAN+rVV10 relaxation (8 atoms, 36 k-points, 7 steps): 15 s on 4 vCPUs (Intel Xeon).", "r²SCAN+rVV10 relaxation (8 atoms, 192 k-points, 4 steps): 16 s on 16 vCPUs (Intel Xeon).", "r²SCAN+rVV10 single point with band energies (8 atoms, 45 k-points, bands at 85 k-points): 9 s on 16 vCPUs (Intel Xeon).", "r²SCAN+rVV10 single point with band energies (8 atoms, 45 k-points, bands at 12 k-points): 7 s on 4 vCPUs (Intel Xeon).", "Together these used 10 vCPU-minutes."]}}